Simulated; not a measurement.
{"material": "amorphous Al₀.₈P₀.₂O₁.₇ on Ge₇Sn", "family": "amorphous insulators on silicon, germanium and other cubic channels", "design": {"channel": "Ge7Sn", "host": "Al", "guest": "P", "share": 0.2, "nitrogen": 0}, "what": "one periodic stack of amorphous Al₀.₈P₀.₂O₁.₇ and Ge₇Sn(001), with two interfaces", "formula": "Al45Sn12Ge76O111P11", "method": "A stack is periodic, with two abrupt interfaces on Ge₇Sn(001), and has no native oxide, interlayer, hydrogen or fixed charge. The insulator has just enough extra anions to take the electrons of the faces' cut bonds. The channel is an unstrained, ordered cell of eight atoms, and not a random alloy. The insulator was melted and quenched between the faces by the learned potential PET-MAD, with every mass set to 25 u, under restraints that keep the channel whole, its back bonds free of anions, the anions apart and the film unpolarised. Then r²SCAN relaxed it for up to about eight steps at one k-point, with the channel's inner planes held, and lined up the two sides by the potentials at their atoms. The insulator's edges are medians over 6 cells of the glass alone, which PET-MAD quenched and r²SCAN relaxed. They are from PBE0 with 1/ε∞ of exact exchange, in one snapshot of PET-MAD's zero-point and 300 K vibrations. The channel's edges are HSE06's at r²SCAN's lattice, with the valence edge raised as spin–orbit coupling raises r²SCAN's. The code is our DFT code, but for the channel's lattice and spin–orbit shift and the glass's ε∞, which are VASP's.", "check_against_measurements": {"summary": "This method failed its check, against internal photoemission from one group on 12 channels and photoemission from seven groups on silicon. Between channels, a change in the insulator's conduction edge over the channel's valence edge was 0.68 eV off (root mean square), where 0.5 was allowed and predicting no change gives 0.70. A change of insulator was 0.69 eV off for electrons, against 0.64, and 0.87 for holes, against 0.92. Without silica, both were about twice as far off as predicting no change. Against internal photoemission, the conduction edges of insulators other than silica lay 0.5 eV too low on silicon, on average, and 0.5 eV too high on germanium. Barriers for holes were 0.7 eV too high on average, and Al₂O₃'s and HfO₂'s on silicon 0.9 to 2.3 eV too high. Nine of the alloy channels weren't compared, SiGe among them. The channel's gap, which the barrier for electrons subtracts, is unchecked, as are the density, the permittivity and the bonds.", "properties": {}}, "caveats": ["The potential feels no long-range field, and it sets where the ions near the interface end up, and so the interface's dipole. Melting eight pairs again in r²SCAN moved their mean barriers by up to 0.7 eV, and the standard errors leave that out.", "A stack has a gap if r²SCAN gives it over 0.3 eV at its one k-point. The others are averaged in, and the mean is unsound if they are the majority.", "By our own rule, a cell is partly crystallised if its cations' strongest Bragg peak is over half a perfect crystal's. Glassy ones have 0.15 to 0.4 of it, and some lie between.", "The hybrid's gaps of these glasses can miss those of real films by about 2 eV either way. Silica's is 9.9 eV against a measured 8.9 (Afanas'ev and Stesmans, 2000)."], "caution": "Some of these results are doubtful; see the notes after them.", "against_photoemission": "This very pair wasn't compared. In the check's Al₂O₃ on Ge₇Sn, the insulator's conduction edge over the channel's valence edge is within 0.1 eV of one group's measured value, and the barrier for holes is 0.97 eV above what follows from that group's gap of the insulator. This design may miss by another amount.", "this_stack": {"electron_barrier_ev": 3.777, "hole_barrier_ev": 4.319, "r2scan_gap_at_one_k_point_ev": 0.088}, "mean_of_all_stacks": {"electron_barrier_ev": 3.689, "hole_barrier_ev": 4.407, "percent_with_a_gap": 80.0}, "partly_crystallised": false, "strongest_bragg_peak_of_the_cations": 0.156, "mean_atom_of_the_channel_faces": {"bonds_to_insulator_anions": 2.0, "bonds_to_insulator_cations": 0.125, "bonds_along_the_face": 0.125, "share_with_under_four_bonds": 0.188}, "largest_force_left_ev_angstrom": 0.102, "quench_ps": 14.1, "structure_from_learned_potential": {"lattice_angstrom": [[11.592, 0.0, 0.0], [0.0, 11.592, 0.0], [0.0, 0.0, 32.474]], "sites_fractional": [["Ge", 0.0432, 0.0065, 0.4461], ["Ge", 0.2699, 0.3159, 0.4525], ["Ge", 0.0277, 0.5314, 0.4367], ["Ge", 0.2842, 0.7525, 0.4515], ["Ge", 0.4905, 0.98, 0.447], ["Ge", 0.7617, 0.3193, 0.4457], ["Ge", 0.4977, 0.4803, 0.5083], ["Ge", 0.7387, 0.772, 0.4636], ["Ge", 0.1312, 0.385, 0.3982], ["Sn", 0.3697, 0.1421, 0.4104], ["Ge", 0.1442, 0.8598, 0.4027], ["Sn", 0.4152, 0.5949, 0.4084], ["Ge", 0.5994, 0.4146, 0.4008], ["Sn", 0.8742, 0.1333, 0.4102], ["Ge", 0.6323, 0.8781, 0.404], ["Sn", 0.8574, 0.6482, 0.4066], ["Ge", 0.0046, 0.2525, 0.3583], ["Ge", 0.2519, 0.0026, 0.3592], ["Ge", 0.0041, 0.7561, 0.3583], ["Ge", 0.2588, 0.506, 0.3568], ["Ge", 0.5044, 0.2574, 0.3587], ["Ge", 0.7525, 0.002, 0.3593], ["Ge", 0.5083, 0.7522, 0.3592], ["Ge", 0.7505, 0.504, 0.357], ["Ge", 0.125, 0.125, 0.3138], ["Ge", 0.375, 0.375, 0.3138], ["Ge", 0.125, 0.625, 0.3138], ["Ge", 0.375, 0.875, 0.3138], ["Ge", 0.625, 0.125, 0.3138], ["Ge", 0.875, 0.375, 0.3138], ["Ge", 0.625, 0.625, 0.3138], ["Ge", 0.875, 0.875, 0.3138], ["Ge", 0.0041, 0.9959, 0.2707], ["Ge", 0.2459, 0.2541, 0.2707], ["Ge", 0.0041, 0.4959, 0.2707], ["Ge", 0.2459, 0.7541, 0.2707], ["Ge", 0.5041, 0.9959, 0.2707], ["Ge", 0.7459, 0.2541, 0.2707], ["Ge", 0.5041, 0.4959, 0.2707], ["Ge", 0.7459, 0.7541, 0.2707], ["Ge", 0.125, 0.375, 0.2246], ["Sn", 0.375, 0.125, 0.2246], ["Ge", 0.125, 0.875, 0.2246], ["Sn", 0.375, 0.625, 0.2246], ["Ge", 0.625, 0.375, 0.2246], ["Sn", 0.875, 0.125, 0.2246], ["Ge", 0.625, 0.875, 0.2246], ["Sn", 0.875, 0.625, 0.2246], ["Ge", 0.0041, 0.2541, 0.1785], ["Ge", 0.2459, 0.9959, 0.1785], ["Ge", 0.0041, 0.7541, 0.1785], ["Ge", 0.2459, 0.4959, 0.1785], ["Ge", 0.5041, 0.2541, 0.1785], ["Ge", 0.7459, 0.9959, 0.1785], ["Ge", 0.5041, 0.7541, 0.1785], ["Ge", 0.7459, 0.4959, 0.1785], ["Ge", 0.125, 0.125, 0.1353], ["Ge", 0.375, 0.375, 0.1353], ["Ge", 0.125, 0.625, 0.1353], ["Ge", 0.375, 0.875, 0.1353], ["Ge", 0.625, 0.125, 0.1353], ["Ge", 0.875, 0.375, 0.1353], ["Ge", 0.625, 0.625, 0.1353], ["Ge", 0.875, 0.875, 0.1353], ["Ge", 0.006, 0.9942, 0.0912], ["Ge", 0.2551, 0.2421, 0.0963], ["Ge", 0.9998, 0.5063, 0.0937], ["Ge", 0.256, 0.7476, 0.0907], ["Ge", 0.5054, 0.995, 0.0919], ["Ge", 0.7461, 0.2495, 0.0921], ["Ge", 0.5059, 0.5033, 0.091], ["Ge", 0.7535, 0.7486, 0.088], ["Ge", 0.1379, 0.3801, 0.0616], ["Sn", 0.385, 0.1294, 0.0441], ["Ge", 0.1474, 0.8841, 0.0476], ["Sn", 0.3982, 0.642, 0.0381], ["Ge", 0.6331, 0.3802, 0.0464], ["Sn", 0.8607, 0.1082, 0.0447], ["Ge", 0.622, 0.8721, 0.0452], ["Sn", 0.8898, 0.6266, 0.037], ["Ge", 0.0141, 0.2593, 0.0206], ["Ge", 0.2906, 0.9741, 0.9954], ["Ge", 0.0374, 0.7714, 0.9967], ["Ge", 0.2776, 0.4604, 0.013], ["Ge", 0.4519, 0.3228, 0.0092], ["Ge", 0.6917, 0.0188, 0.9886], ["Ge", 0.52, 0.7957, 0.9795], ["Ge", 0.801, 0.4457, 0.9972], ["P", 0.1095, 0.2341, 0.5934], ["O", 0.4563, 0.0048, 0.5784], ["Al", 0.926, 0.3615, 0.5145], ["Al", 0.198, 0.3958, 0.7918], ["O", 0.7653, 0.4681, 0.9472], ["Al", 0.1236, 0.6181, 0.7461], ["O", 0.3023, 0.9551, 0.8492], ["P", 0.6572, 0.0713, 0.8333], ["O", 0.0328, 0.5969, 0.7026], ["O", 0.2596, 0.4577, 0.8878], ["O", 0.6676, 0.3852, 0.7717], ["Al", 0.2607, 0.5771, 0.8578], ["Al", 0.1151, 0.1624, 0.5011], ["Al", 0.3586, 0.2489, 0.7232], ["O", 0.1134, 0.639, 0.8726], ["O", 0.1298, 0.0854, 0.8652], ["O", 0.9221, 0.0444, 0.6667], ["O", 0.501, 0.5632, 0.777], ["O", 0.5147, 0.7041, 0.8512], ["O", 0.276, 0.5218, 0.808], ["O", 0.4787, 0.9148, 0.8829], ["O", 0.2219, 0.3096, 0.589], ["Al", 0.7119, 0.35, 0.6395], ["O", 0.1128, 0.1821, 0.636], ["Al", 0.1333, 0.1334, 0.9439], ["O", 0.7572, 0.1546, 0.7428], ["Al", 0.9587, 0.3658, 0.8266], ["O", 0.5062, 0.251, 0.707], ["O", 0.7323, 0.2816, 0.6864], ["O", 0.101, 0.1353, 0.5618], ["O", 0.0054, 0.054, 0.9382], ["Al", 0.9776, 0.4396, 0.6208], ["O", 0.8792, 0.4432, 0.7196], ["P", 0.4636, 0.8762, 0.5882], ["O", 0.0127, 0.5686, 0.5975], ["O", 0.1862, 0.4598, 0.9709], ["O", 0.3364, 0.1883, 0.8542], ["P", 0.7089, 0.7748, 0.7327], ["O", 0.7762, 0.7285, 0.5672], ["O", 0.6159, 0.6169, 0.5988], ["O", 0.92, 0.3496, 0.9911], ["O", 0.4973, 0.126, 0.9104], ["Al", 0.5234, 0.6981, 0.7975], ["O", 0.977, 0.2215, 0.5078], ["O", 0.926, 0.932, 0.5755], ["P", 0.1676, 0.9663, 0.8503], ["Al", 0.314, 0.6933, 0.5478], ["Al", 0.745, 0.3202, 0.8096], ["O", 0.5476, 0.008, 0.495], ["Al", 0.2446, 0.3955, 0.6384], ["O", 0.6893, 0.1974, 0.831], ["O", 0.2703, 0.7588, 0.5037], ["O", 0.743, 0.8637, 0.6341], ["Al", 0.8829, 0.93, 0.6299], ["O", 0.8383, 0.6524, 0.6542], ["Al", 0.1584, 0.4114, 0.9221], ["O", 0.2605, 0.9035, 0.7363], ["O", 0.9891, 0.2653, 0.708], ["O", 0.6879, 0.0267, 0.8768], ["O", 0.1535, 0.1177, 0.4506], ["O", 0.9029, 0.6482, 0.8869], ["O", 0.3808, 0.1742, 0.5281], ["O", 0.4509, 0.3987, 0.5568], ["O", 0.6504, 0.6874, 0.4957], ["O", 0.8141, 0.1135, 0.5513], ["O", 0.9328, 0.8818, 0.9792], ["O", 0.6481, 0.751, 0.7739], ["O", 0.8011, 0.0257, 0.9496], ["P", 0.9987, 0.567, 0.8745], ["O", 0.6591, 0.518, 0.6971], ["P", 0.2592, 0.0127, 0.7089], ["Al", 0.7371, 0.7081, 0.6193], ["P", 0.9152, 0.9613, 0.9406], ["O", 0.7372, 0.239, 0.6046], ["O", 0.1198, 0.0329, 0.7017], ["Al", 0.3376, 0.3118, 0.5339], ["Al", 0.3994, 0.8139, 0.8537], ["O", 0.3024, 0.7163, 0.8796], ["O", 0.0135, 0.4848, 0.5286], ["O", 0.6095, 0.9158, 0.955], ["O", 0.9046, 0.8898, 0.9024], ["Al", 0.6392, 0.1705, 0.7045], ["O", 0.3841, 0.8717, 0.4465], ["Al", 0.8904, 0.8027, 0.5433], ["Al", 0.6071, 0.6596, 0.8916], ["O", 0.243, 0.0304, 0.9489], ["O", 0.5421, 0.6972, 0.9401], ["O", 0.8088, 0.6869, 0.727], ["Al", 0.3642, 0.5148, 0.7565], ["Al", 0.8043, 0.0185, 0.7593], ["Al", 0.6159, 0.9038, 0.664], ["O", 0.9884, 0.5156, 0.8312], ["O", 0.951, 0.9911, 0.756], ["O", 0.8766, 0.4112, 0.4653], ["O", 0.7639, 0.8943, 0.7314], ["O", 0.7284, 0.9962, 0.8046], ["O", 0.5686, 0.3985, 0.6313], ["Al", 0.9938, 0.9367, 0.7055], ["O", 0.3147, 0.353, 0.7613], ["Al", 0.0303, 0.1465, 0.679], ["Al", 0.4578, 0.3845, 0.6694], ["O", 0.0079, 0.7054, 0.539], ["Al", 0.9408, 0.7169, 0.6914], ["O", 0.8365, 0.439, 0.6394], ["O", 0.366, 0.4034, 0.4859], ["Al", 0.6219, 0.9077, 0.8993], ["P", 0.0587, 0.5906, 0.5535], ["Al", 0.17, 0.7539, 0.9047], ["Al", 0.8516, 0.7857, 0.8669], ["Al", 0.8393, 0.2913, 0.7295], ["O", 0.1193, 0.9399, 0.8087], ["Al", 0.7999, 0.5342, 0.6869], ["O", 0.649, 0.5239, 0.8796], ["O", 0.884, 0.3052, 0.7854], ["O", 0.7877, 0.3294, 0.5376], ["O", 0.1075, 0.4616, 0.7548], ["O", 0.971, 0.8402, 0.6603], ["O", 0.478, 0.3004, 0.9549], ["Al", 0.7288, 0.4129, 0.8988], ["P", 0.7373, 0.2194, 0.5583], ["Al", 0.2723, 0.7757, 0.764], ["O", 0.1119, 0.3153, 0.8275], ["Al", 0.5881, 0.4772, 0.7408], ["O", 0.6558, 0.2797, 0.9123], ["Al", 0.0282, 0.4292, 0.7084], ["O", 0.9094, 0.8061, 0.8196], ["P", 0.5638, 0.2127, 0.9349], ["O", 0.5575, 0.8286, 0.5593], ["O", 0.1361, 0.5984, 0.4621], ["O", 0.0113, 0.8019, 0.7313], ["Al", 0.4216, 0.0673, 0.8644], ["O", 0.3774, 0.8544, 0.9796], ["O", 0.0194, 0.4705, 0.9059], ["O", 0.136, 0.728, 0.785], ["O", 0.1914, 0.5972, 0.5576], ["O", 0.1507, 0.2596, 0.913], ["O", 0.1271, 0.882, 0.8835], ["O", 0.6193, 0.0384, 0.6836], ["O", 0.3917, 0.7828, 0.7976], ["O", 0.4509, 0.4661, 0.7145], ["O", 0.7053, 0.7826, 0.8855], ["O", 0.1238, 0.7367, 0.9546], ["O", 0.8234, 0.3685, 0.8566], ["Al", 0.6227, 0.6978, 0.5489], ["O", 0.6186, 0.1514, 0.9745], ["O", 0.278, 0.636, 0.7371], ["O", 0.5282, 0.0608, 0.8245], ["Al", 0.1972, 0.223, 0.8618], ["O", 0.3691, 0.4809, 0.6304], ["O", 0.0979, 0.4205, 0.6564], ["Al", 0.4925, 0.506, 0.5966], ["O", 0.3206, 0.0055, 0.6698], ["O", 0.351, 0.8074, 0.5821], ["Al", 0.4999, 0.0916, 0.536], ["O", 0.8401, 0.8461, 0.4948], ["O", 0.2025, 0.288, 0.5033], ["O", 0.6204, 0.7767, 0.6975], ["O", 0.6167, 0.1931, 0.5431], ["O", 0.4479, 0.6096, 0.5483], ["Al", 0.0134, 0.8471, 0.7845], ["O", 0.3158, 0.3111, 0.675], ["O", 0.0395, 0.0093, 0.5027], ["O", 0.1246, 0.1929, 0.9931], ["O", 0.2912, 0.1188, 0.7363], ["O", 0.5018, 0.8592, 0.6328], ["Al", 0.9513, 0.0617, 0.5425], ["O", 0.0035, 0.3142, 0.5891]]}, "structure_after_r2scan": {"lattice_angstrom": [[11.592, 0.0, 0.0], [0.0, 11.592, 0.0], [0.0, 0.0, 32.474]], "sites_fractional": [["Ge", 0.0259, 0.0046, 0.4411], ["Ge", 0.2581, 0.302, 0.4524], ["Ge", 0.0399, 0.5418, 0.4378], ["Ge", 0.2568, 0.757, 0.4475], ["Ge", 0.4732, 0.969, 0.4443], ["Ge", 0.7322, 0.3287, 0.433], ["Ge", 0.4779, 0.4732, 0.5056], ["Ge", 0.7184, 0.7702, 0.4604], ["Ge", 0.1273, 0.3846, 0.3991], ["Sn", 0.3655, 0.1391, 0.4095], ["Ge", 0.1293, 0.8622, 0.3977], ["Sn", 0.4057, 0.6024, 0.4079], ["Ge", 0.5751, 0.4164, 0.3957], ["Sn", 0.8615, 0.1403, 0.4085], ["Ge", 0.6241, 0.8802, 0.4021], ["Sn", 0.8516, 0.6387, 0.4107], ["Ge", 0.002, 0.2533, 0.3582], ["Ge", 0.2485, 0.0017, 0.3581], ["Ge", 0.9941, 0.7463, 0.3575], ["Ge", 0.2573, 0.5051, 0.3566], ["Ge", 0.4972, 0.2512, 0.3567], ["Ge", 0.7483, 0.0011, 0.3582], ["Ge", 0.5056, 0.7505, 0.358], ["Ge", 0.7482, 0.4987, 0.3577], ["Ge", 0.125, 0.125, 0.3138], ["Ge", 0.375, 0.375, 0.3138], ["Ge", 0.125, 0.625, 0.3138], ["Ge", 0.375, 0.875, 0.3138], ["Ge", 0.625, 0.125, 0.3138], ["Ge", 0.875, 0.375, 0.3138], ["Ge", 0.625, 0.625, 0.3138], ["Ge", 0.875, 0.875, 0.3138], ["Ge", 0.0041, 0.9959, 0.2707], ["Ge", 0.2459, 0.2541, 0.2707], ["Ge", 0.0041, 0.4959, 0.2707], ["Ge", 0.2459, 0.7541, 0.2707], ["Ge", 0.5041, 0.9959, 0.2707], ["Ge", 0.7459, 0.2541, 0.2707], ["Ge", 0.5041, 0.4959, 0.2707], ["Ge", 0.7459, 0.7541, 0.2707], ["Ge", 0.125, 0.375, 0.2246], ["Sn", 0.375, 0.125, 0.2246], ["Ge", 0.125, 0.875, 0.2246], ["Sn", 0.375, 0.625, 0.2246], ["Ge", 0.625, 0.375, 0.2246], ["Sn", 0.875, 0.125, 0.2246], ["Ge", 0.625, 0.875, 0.2246], ["Sn", 0.875, 0.625, 0.2246], ["Ge", 0.0041, 0.2541, 0.1785], ["Ge", 0.2459, 0.9959, 0.1785], ["Ge", 0.0041, 0.7541, 0.1785], ["Ge", 0.2459, 0.4959, 0.1785], ["Ge", 0.5041, 0.2541, 0.1785], ["Ge", 0.7459, 0.9959, 0.1785], ["Ge", 0.5041, 0.7541, 0.1785], ["Ge", 0.7459, 0.4959, 0.1785], ["Ge", 0.125, 0.125, 0.1353], ["Ge", 0.375, 0.375, 0.1353], ["Ge", 0.125, 0.625, 0.1353], ["Ge", 0.375, 0.875, 0.1353], ["Ge", 0.625, 0.125, 0.1353], ["Ge", 0.875, 0.375, 0.1353], ["Ge", 0.625, 0.625, 0.1353], ["Ge", 0.875, 0.875, 0.1353], ["Ge", 0.0023, 0.9933, 0.0907], ["Ge", 0.253, 0.2412, 0.0956], ["Ge", 0.9988, 0.5057, 0.0934], ["Ge", 0.2529, 0.7513, 0.0901], ["Ge", 0.5036, 0.9961, 0.092], ["Ge", 0.7396, 0.2515, 0.0921], ["Ge", 0.5073, 0.5038, 0.0898], ["Ge", 0.7539, 0.7476, 0.0883], ["Ge", 0.1284, 0.3732, 0.0603], ["Sn", 0.3785, 0.1235, 0.0427], ["Ge", 0.1389, 0.8809, 0.046], ["Sn", 0.3832, 0.6319, 0.0377], ["Ge", 0.6271, 0.3769, 0.0445], ["Sn", 0.8477, 0.1026, 0.046], ["Ge", 0.6159, 0.8662, 0.0461], ["Sn", 0.8829, 0.619, 0.0356], ["Ge", 0.9966, 0.2542, 0.0203], ["Ge", 0.2776, 0.9706, 0.9942], ["Ge", 0.0278, 0.7647, 0.9964], ["Ge", 0.2678, 0.4484, 0.01], ["Ge", 0.4453, 0.3152, 0.0091], ["Ge", 0.6761, 0.0012, 0.9868], ["Ge", 0.4992, 0.7791, 0.9798], ["Ge", 0.7918, 0.4396, 0.9947], ["P", 0.0798, 0.2217, 0.5896], ["O", 0.4367, 0.9885, 0.5766], ["Al", 0.8917, 0.367, 0.505], ["Al", 0.1711, 0.3734, 0.7907], ["O", 0.7479, 0.4573, 0.9449], ["Al", 0.1004, 0.5903, 0.7432], ["O", 0.2808, 0.9373, 0.846], ["P", 0.6338, 0.0489, 0.8329], ["O", 0.006, 0.5734, 0.7001], ["O", 0.2342, 0.4378, 0.8844], ["O", 0.642, 0.3602, 0.7702], ["Al", 0.2361, 0.5585, 0.8556], ["Al", 0.0819, 0.1639, 0.4961], ["Al", 0.3306, 0.218, 0.7246], ["O", 0.0891, 0.6217, 0.8707], ["O", 0.1018, 0.0659, 0.8551], ["O", 0.8922, 0.0207, 0.6644], ["O", 0.4754, 0.5423, 0.7753], ["O", 0.4913, 0.6889, 0.8489], ["O", 0.249, 0.5011, 0.8055], ["O", 0.4543, 0.8982, 0.8818], ["O", 0.1972, 0.2902, 0.5884], ["Al", 0.6946, 0.319, 0.6378], ["O", 0.0727, 0.1606, 0.6305], ["Al", 0.1123, 0.1198, 0.9446], ["O", 0.7329, 0.1293, 0.742], ["Al", 0.9332, 0.3465, 0.8258], ["O", 0.4785, 0.2181, 0.7063], ["O", 0.7088, 0.2549, 0.6852], ["O", 0.0692, 0.1287, 0.5553], ["O", 0.9913, 0.0359, 0.9323], ["Al", 0.9543, 0.4262, 0.6176], ["O", 0.8512, 0.4196, 0.717], ["P", 0.4426, 0.86, 0.5869], ["O", 0.9967, 0.5452, 0.589], ["O", 0.1749, 0.4422, 0.9682], ["O", 0.3107, 0.1682, 0.8551], ["P", 0.6834, 0.7513, 0.7308], ["O", 0.7443, 0.6957, 0.5631], ["O", 0.5782, 0.5908, 0.5952], ["O", 0.9118, 0.3457, 0.9876], ["O", 0.4778, 0.1118, 0.9103], ["Al", 0.4969, 0.6776, 0.7957], ["O", 0.9622, 0.248, 0.4884], ["O", 0.899, 0.9025, 0.5751], ["P", 0.1461, 0.9462, 0.845], ["Al", 0.2947, 0.693, 0.5384], ["Al", 0.7206, 0.3, 0.8091], ["O", 0.5144, 0.9806, 0.4948], ["Al", 0.2208, 0.3676, 0.6397], ["O", 0.6785, 0.1708, 0.8296], ["O", 0.2543, 0.7842, 0.4994], ["O", 0.7139, 0.8367, 0.6305], ["Al", 0.8528, 0.9044, 0.6298], ["O", 0.8093, 0.628, 0.6507], ["Al", 0.1372, 0.3918, 0.9204], ["O", 0.2329, 0.8712, 0.7285], ["O", 0.9625, 0.2423, 0.7053], ["O", 0.6651, 0.0022, 0.8758], ["O", 0.1338, 0.1139, 0.4471], ["O", 0.8783, 0.6266, 0.8847], ["O", 0.3846, 0.1774, 0.5289], ["O", 0.4216, 0.4067, 0.5566], ["O", 0.6254, 0.6843, 0.4895], ["O", 0.825, 0.1098, 0.5465], ["O", 0.9225, 0.8766, 0.98], ["O", 0.6227, 0.7268, 0.7716], ["O", 0.7883, 0.0164, 0.9487], ["P", 0.9761, 0.5474, 0.8729], ["O", 0.6297, 0.4964, 0.6957], ["P", 0.2305, 0.9872, 0.7051], ["Al", 0.7051, 0.6807, 0.6154], ["P", 0.8993, 0.9469, 0.9399], ["O", 0.7224, 0.2136, 0.6011], ["O", 0.0912, 0.0092, 0.6979], ["Al", 0.3189, 0.305, 0.5345], ["Al", 0.3753, 0.798, 0.8516], ["O", 0.2779, 0.6987, 0.8762], ["O", 0.9944, 0.4868, 0.5153], ["O", 0.5944, 0.8976, 0.9541], ["O", 0.8818, 0.8657, 0.9044], ["Al", 0.6159, 0.1443, 0.7042], ["O", 0.3702, 0.8609, 0.4322], ["Al", 0.8547, 0.7787, 0.5418], ["Al", 0.5816, 0.6413, 0.89], ["O", 0.2269, 0.0224, 0.9471], ["O", 0.516, 0.6899, 0.9366], ["O", 0.7807, 0.6609, 0.724], ["Al", 0.339, 0.4897, 0.7558], ["Al", 0.7791, 0.9934, 0.7594], ["Al", 0.5908, 0.8801, 0.6622], ["O", 0.9666, 0.4956, 0.8295], ["O", 0.9258, 0.9711, 0.7548], ["O", 0.8151, 0.4236, 0.4622], ["O", 0.7414, 0.8694, 0.7298], ["O", 0.6945, 0.9689, 0.8025], ["O", 0.5472, 0.3607, 0.6323], ["Al", 0.9646, 0.9138, 0.7046], ["O", 0.2874, 0.3245, 0.7616], ["Al", 0.0008, 0.1229, 0.6761], ["Al", 0.4345, 0.3462, 0.6715], ["O", 0.9816, 0.6965, 0.5348], ["Al", 0.9134, 0.6934, 0.69], ["O", 0.8129, 0.4159, 0.6363], ["O", 0.3423, 0.3999, 0.4857], ["Al", 0.5971, 0.8845, 0.8989], ["P", 0.0386, 0.582, 0.5461], ["Al", 0.1469, 0.7391, 0.9018], ["Al", 0.8293, 0.767, 0.8669], ["Al", 0.814, 0.2677, 0.729], ["O", 0.1063, 0.9095, 0.8028], ["Al", 0.7707, 0.5134, 0.6857], ["O", 0.6188, 0.5039, 0.8784], ["O", 0.8593, 0.2861, 0.784], ["O", 0.7719, 0.3178, 0.5359], ["O", 0.0832, 0.4351, 0.7516], ["O", 0.9421, 0.816, 0.659], ["O", 0.4646, 0.2886, 0.9544], ["Al", 0.7049, 0.3978, 0.898], ["P", 0.7326, 0.2014, 0.5546], ["Al", 0.2462, 0.7512, 0.7608], ["O", 0.0848, 0.2945, 0.8261], ["Al", 0.5628, 0.4548, 0.7404], ["O", 0.6385, 0.2617, 0.9109], ["Al", 0.9998, 0.4048, 0.7061], ["O", 0.8873, 0.7893, 0.8196], ["P", 0.5468, 0.1974, 0.9348], ["O", 0.5416, 0.8119, 0.5605], ["O", 0.1564, 0.6214, 0.4531], ["O", 0.9786, 0.7794, 0.7301], ["Al", 0.3988, 0.0507, 0.8656], ["O", 0.3629, 0.8512, 0.978], ["O", 0.9978, 0.4514, 0.9042], ["O", 0.1096, 0.701, 0.781], ["O", 0.1706, 0.595, 0.5465], ["O", 0.1242, 0.2399, 0.9109], ["O", 0.103, 0.8647, 0.8788], ["O", 0.6004, 0.0156, 0.6802], ["O", 0.3653, 0.7624, 0.7946], ["O", 0.4262, 0.4332, 0.7152], ["O", 0.6821, 0.7621, 0.8834], ["O", 0.1052, 0.7277, 0.9522], ["O", 0.7978, 0.3534, 0.8549], ["Al", 0.5833, 0.6776, 0.5424], ["O", 0.6021, 0.1349, 0.9735], ["O", 0.2544, 0.6095, 0.7342], ["O", 0.5041, 0.0493, 0.8249], ["Al", 0.1704, 0.2011, 0.8603], ["O", 0.3486, 0.4484, 0.6331], ["O", 0.0724, 0.4, 0.6538], ["Al", 0.476, 0.4716, 0.6026], ["O", 0.2897, 0.9913, 0.6654], ["O", 0.3315, 0.7907, 0.5783], ["Al", 0.4871, 0.0759, 0.5353], ["O", 0.8152, 0.8394, 0.4947], ["O", 0.1919, 0.269, 0.5027], ["O", 0.5946, 0.7548, 0.6957], ["O", 0.6194, 0.1595, 0.5369], ["O", 0.4294, 0.6181, 0.5291], ["Al", 0.9902, 0.8213, 0.7832], ["O", 0.287, 0.2791, 0.676], ["O", 0.0126, 0.0093, 0.4975], ["O", 0.1031, 0.18, 0.9927], ["O", 0.2636, 0.0862, 0.7355], ["O", 0.4727, 0.842, 0.6321], ["Al", 0.9412, 0.0216, 0.5441], ["O", 0.9812, 0.3076, 0.5834]]}, "definitions": "The barrier for holes is the channel's valence edge less the insulator's, and that for electrons is the insulator's conduction edge less the channel's. By our own rule, the glass's valence edge passes over one filled level for every 20 anions, which in oxides usually puts it 0.2 to 0.7 eV under the highest, and with nitrogen can put it further. Its conduction edge passes over up to as many empty levels that are spread over fewer than ten atoms.", "notes_on_the_results": {"caveats": ["The channel has next to no gap in this calculation, and any that the real one has would lower the barrier for electrons."]}, "run_times": ["r²SCAN and HSE06 on the channel's crystal in our DFT code (8 atoms): 55 s on 16 vCPUs (Intel Xeon).", "melt, quench and vibrations of the glass with PET-MAD, 6 runs (119 atoms): 1,137 to 1,260 s each on 4 vCPUs (Intel Xeon).", "r²SCAN relaxation of the glass in our DFT code, 6 runs (119 atoms): 108 to 383 s each on 16 vCPUs (AMD EPYC, Intel Xeon).", "levels of the glass in our DFT code, once with HSE06 and twice with dielectric-dependent PBE0, 6 runs (119 atoms): 293 to 445 s each on 16 vCPUs (AMD EPYC).", "melt and quench of the insulator on the channel with PET-MAD, 10 runs (255 atoms): 953 to 1,675 s each on 16 vCPUs (AMD EPYC).", "r²SCAN relaxation of the stack in our DFT code, 10 runs (255 atoms): 288 to 843 s each on 16 vCPUs (AMD EPYC, Intel Xeon)."]}